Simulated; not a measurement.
{"formula": "GdPt2Sn", "space_group": "P6_3/mmc", "property": "relaxed structure and formation energy", "method": {"name": "r²SCAN", "program": "our DFT code", "known_error": "On alloys and other crystals with few anions or none in our tests, it missed measured formation enthalpies by 0.05 eV per atom and volumes by 1.5% on average."}, "notes": ["A learned potential took the relaxation's first steps, and DFT finished it. No distortion of lower symmetry was looked for, except any that an order of spins or orbitals brings, so the crystal may be unstable against one.", "The values with spin–orbit coupling rest on a further run, with no atom moved and the spins started along c. All the others leave it out. In our tests on six compounds, our DFT code and VASP differed by 0.01 eV per atom on average in the coupling's effect on the formation energy.", "The hull is built from a list of measured and predicted phases of these elements, in the same method. Most of those were relaxed by a learned potential and then loosely by DFT, which in a few left the potential's cell as it was.", "In our tests the cohesive energies of 22 transition metals missed by 0.4 eV per atom on average, and a compound carries its elements' errors in proportion.", "The states at the Fermi level are averaged over about 0.1 eV.", "The formation energy is relative to ferromagnetic hcp Gd, fcc Pt and grey Sn.", "r²SCAN puts grey tin, the reference for Sn, about 0.1 eV per atom too far below white tin, the metal (against the real difference in Mehl et al., arXiv:2010.07168). So a metal's formation energy can be about 0.1 eV too high for each Sn atom, as our fit to measured intermetallics also finds, with a wide scatter. That changes its energy above the hull only where elemental Sn is a competing phase.", "r²SCAN can choose the wrong magnetic order in a metal."], "caution": "Some of these results are doubtful; see the notes after them.", "values": {"formation_energy_eV_per_atom": -1.031, "energy_above_hull_meV_per_atom": 0, "cohesive_energy_eV_per_atom": 5.69, "band_gap_eV": 0.0, "states_at_fermi_level_per_eV_per_atom": 0.45, "unenhanced_sommerfeld_coefficient_mJ_per_K2_per_mol_of_atoms": 1.06, "density_g_per_cm3": 13.5, "volume_Å3_per_atom": 20.48, "magnetic_order": "ferromagnetic", "kind_of_order_is_decided_in_this_method": false, "net_moment_μB_per_formula_unit": 7.19, "formation_energy_with_spin_orbit_eV_per_atom": -1.002, "band_gap_with_spin_orbit_eV": 0.0, "states_at_fermi_level_with_spin_orbit_per_eV_per_atom": 0.45, "dimensions_of_bonding": 3, "is_polar": false, "nearest_neighbours_Å": {"Pt–Sn": 2.74, "Gd–Pt": 3.02}, "neighbours": {"Gd": "8 Pt (6 at 3.02 and 2 at 3.09 Å) and 6 Sn at 3.48 Å", "Pt": "3 Sn at 2.74 Å, 4 Pt (1 at 2.97 and 3 at 3.08 Å) and 4 Gd (3 at 3.02 and 1 at 3.09 Å)", "Sn": "6 Pt at 2.74 Å and 6 Gd at 3.48 Å"}, "lowest_mixture_of_other_formulas": [{"formula": "GdPt2", "space_group": "Fd-3m", "share_of_atoms": 0.375, "formation_energy_eV_per_atom": -1.143, "structure_is_from": "the Materials Project"}, {"formula": "GdPtSn", "space_group": "P-62m", "share_of_atoms": 0.375, "formation_energy_eV_per_atom": -1.136, "structure_is_from": "the Materials Project"}, {"formula": "PtSn", "space_group": "P6_3/mmc", "share_of_atoms": 0.25, "formation_energy_eV_per_atom": -0.607, "structure_is_from": "the Materials Project"}], "energy_above_that_mixture_meV_per_atom": -25}, "measured": ["Measured at an unlisted temperature: a = 4.531 Å and c = 9.065 Å (Journal of the Less-Common Metals 102, 113, 1984; COD 1523646). The relaxed volume is 1.6% larger. In the measured cell, the relaxed fractional coordinates put every atom within 0.02 Å of its measured place.", "Measured: volume 20.15 Å³/atom (diffraction)."], "structure": {"cell": {"a": 4.545, "c": 9.158}, "sites": [["Gd", "2c", "1/3", "2/3", 0.25], ["Pt", "4f", "1/3", "2/3", 0.5877], ["Sn", "2a", 0, 0, 0]], "relaxed_in": "r²SCAN", "before_relaxation": {"source": "a measured one from the Crystallography Open Database", "space_group": "P6_3/mmc", "cell": {"a": 4.531, "c": 9.065}, "sites": [["Gd", "2c", "1/3", "2/3", 0.25], ["Pt", "4f", "1/3", "2/3", 0.586], ["Sn", "2a", 0, 0, 0]]}}, "notes_on_the_results": {"notes": ["Learned potentials relaxed some other structures of this formula and put them higher, and DFT didn't calculate them, so one may still be lower. The nearest are in space groups Pnma and Fm-3m, and are estimated to lie about 45 and 140 meV per atom higher.", "The relaxed crystal is itself among the listed phases, one from the Materials Project, and the Materials Project or the COD lists a sample in its space group.", "The magnetic order is undecided, since the lowest states are too close to rank with confidence."]}, "run_times": {"relaxation_and_ground_state": ["Our DFT code, r²SCAN single point, 9 runs (spin-polarised): from 20 s (8 atoms, 75 k-points) to 2.8 min (16 atoms, 128 k-points, light settings) on 4 vCPUs, summing to 13 min.", "Our DFT code, r²SCAN single point (16 atoms, 432 k-points, spin-polarised): 17 s on one H100 GPU.", "Our DFT code, r²SCAN relaxation (8 atoms, 256 k-points, spin-polarised, 6 steps): 81 s on 4 vCPUs (AMD EPYC 9R45).", "Our DFT code, r²SCAN single point with band energies (8 atoms, 864 k-points, bands at 128 k-points, spin-polarised): 92 s on 4 vCPUs (Intel Xeon 6975P-C).", "Our DFT code, r²SCAN single point with density of states (8 atoms, 196 k-points, 1,568-point k-mesh for the density of states, spin-polarised): 40 s on 4 vCPUs (Intel Xeon 6975P-C).", "Our DFT code, r²SCAN+SOC single point with density of states (8 atoms, 196 k-points, 1,568-point k-mesh for the density of states): 20 min on 4 vCPUs (Intel Xeon Platinum 8259CL).", "Together these used 2.4 vCPU-hours and 17 s of an H100."]}}